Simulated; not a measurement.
{"formula": "Sr2Zn3Al2", "space_group": "C2/m", "property": "optical response and colour of a metal", "method": {"name": "r²SCAN", "program": "dft", "known_error": "In our tests on 21 metals, its reflectance near 633 nm missed the measured one by 4 percentage points in the median, but by 19 to 28 in copper, TiN and AuAl₂, and in an earlier test by 38 in VN."}, "notes": ["The spectrum is that of independent particles, without local fields or spin–orbit coupling. The free electrons' damping isn't calculated, but taken as 0.1 eV. The transitions between bands are smeared by 0.1 eV, and their lifetimes, which would smooth peaks and dips, are left out.", "A reflectance is a flat surface's at normal incidence, and the colour is that of its mirror reflection in daylight. They and ε are means over polarisations. The film is free-standing and has that mean ε, and the sunlight is AM1.5G. The sphere is far smaller than the wavelength, and a value for a range is a mean over photon energy. The dip is the lowest clear local minimum from 390 to 750 nm, and its place is only rough.", "The lowest plasmon is taken as the first energy at which ε₁ rises through zero with an ε₂ under 2, or under 5 if that zero is sharp. The strongest peak of energy loss can lie far higher. Over 8 eV ε₁ often grazes zero, so the plasmon can be many eV wide, and another zero could have counted. Its energy hasn't been tested against measurement."], "structure": {"cell": {"a": 11.848, "b": 4.341, "c": 7.325, "beta": 121.68}, "sites": [["Sr", "4i", 0.3585, 0, 0.2456], ["Zn", "2a", 0, 0, 0], ["Zn", "4i", 0.1252, 0, 0.4215], ["Al", "4i", 0.3684, 0, 0.7857]], "relaxed_in": "r²SCAN", "starting_structure": "a calculated one from the Alexandria database"}, "values": {"unscreened_plasma_energy_of_free_electrons_eV": 4.33, "least_unscreened_plasma_energy_over_polarisations_eV": 3.26, "polarisation_of_plasmon_and_onset": "in the direction in which the crystal conducts best", "lowest_plasmon_eV": 10.95, "interband_onset_eV": null, "reflectance_percent": {"450 nm": 61, "550 nm": 62, "633 nm": 61, "650 nm": 61}, "permittivity_at_633_nm": {"ε1": -6.7, "ε2": 23}, "dip_in_reflectance": {"wavelength_nm": 700, "reflectance_percent": 58}, "interband_ε2": {"0.5 eV": 57, "0.75 eV": 49, "1 eV": 34, "1.25 eV": 26, "1.5 eV": 24, "2 eV": 22, "3 eV": 8.7, "5 eV": 4.7}, "plasmonic_quality_−ε1/ε2_at_633_nm": 0.28, "colour_CIELAB": {"L*": 83, "a*": -1, "b*": 1, "C*": 1}, "sunlight_absorbed_by_an_opaque_piece_percent": 38, "daylight_through_a_10_nm_film_percent": 22, "width_of_hyperbolic_range_eV": 0.0, "absorption_of_a_small_sphere_in_water_um2_per_um3": {"400 to 700 nm": 16, "700 to 1350 nm": 5.0}, "mean_interband_ε2_from_800_to_2500_nm": 37}, "ground_state": {"method": "r²SCAN", "program": "dft", "energy_above_hull_meV_per_atom": 82, "magnetic_order": "none"}, "notes_on_the_results": {"notes": ["The free electrons' plasma energy is 4.33 eV (4.8 at 59° from a, 4.7 along b and 3.3 at 27° from c). The plasmon is given for light polarised in the direction in which the crystal conducts best. With the transitions between bands, the lowest plasmon lies at 10.95 eV, where that polarisation's ε₁ rises through zero and ε₂, with the free electrons' part, is 0.42.", "Up to 8 eV, the mean ε₂ of the transitions between bands has a local peak of 58 at 0.6 eV. For light polarised in the direction in which the crystal conducts best, the ε₂ of the transitions between bands is already over 1 at 0.3 eV, the lowest energy that is looked at, so no onset is given. A clear window, in which it stays under 1 just above the plasmon, is looked for only where the plasmon lies under 5 eV.", "At 633 nm, by axis, ε is −14 + 26i at 48° from c, −5.1 + 27i along b and −0.54 + 17i at 16° from a. Depending on the polarisation, the reflectance runs from 52 to 69%, a contrast of 17 points.", "The absorption of a small sphere of it in water has no strong, clear peak between 0.5 and 5 eV, but rises to 131 μm² per μm³ by 5 eV. The sphere's plasmon needs ε₁ near −3.5 and a small ε₂.", "From 0.84 eV to 1.91 eV, ε₁ is negative for one polarisation and positive for another, and that is the widest of several such stretches. But to count as hyperbolic it has to be larger in size than ε₂ in both, and no such range is 0.05 eV wide. Within that stretch it comes nearest at 1.28 eV, where ε is −29 + 34i at 58° from c and 9.9 + 18i at 27° from a."]}, "run_times": {"this_property": ["r²SCAN single point with independent-particle optics (7 atoms, 400 k-points, 200-point k-mesh for the optics, 88 bands, k·p interpolation between the k-points): 2.5 min on 4 vCPUs (Intel Xeon)."]}}